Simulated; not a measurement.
{"formula": "BaSr2F8", "space_group": "Immm", "property": "lattice thermal conductivity", "of": {"temperature_K": 300}, "method": {"name": "harmonic phonons by finite displacements in r²SCAN", "program": "Our DFT code for the forces and phonopy 4.13 for the interpolation, with our own scripts for the force constants and sums", "known_error": "In our tests of r²SCAN, 11 of 136 crystals with a measured structure had an imaginary mode, and in 7 crystals whose lowest mode was at 20i to 73i cm⁻¹, VASP's lay within 9 cm⁻¹ of it."}, "notes": ["Its magnetic state has less symmetry than its space group, as has any distortion that comes with it, which can split modes, and where it makes two kinds of one named point, the softer is listed.", "The electrons are smeared by 0.15 eV, which weakens any anomaly that comes from the Fermi surface.", "The k-points can move a metal's low modes far: in our tests a denser mesh raised one by half in one metal, and made a large imaginary one real in another.", "The spectrum is that of this magnetic state, and weak moments that the real metal lacks could hide an instability.", "Wavevectors q are in the reciprocal axes of the conventional cell.", "The remaining notes are on the crystal's structure and ground state.", "r²SCAN can give a metal moments that are too large, or that the real one lacks, and can choose the wrong order."], "caution": "Some of these results are doubtful; see the notes after them.", "structure": {"cell": {"a": 4.137, "b": 6.097, "c": 12.874}, "sites": [["Ba", "2a", 0, 0, 0], ["Sr", "4i", 0, 0, 0.3098], ["F", "4h", 0, 0.1608, 0.5], ["F", "4j", 0.5, 0, 0.141], ["F", "8l", 0, 0.271, 0.165]], "relaxed_in": "r²SCAN", "starting_structure": "a calculated one from the Alexandria database"}, "values": {"conductivity_W_per_m_K": null}, "ground_state": {"method": "r²SCAN", "program": "our DFT code", "energy_above_hull_meV_per_atom": 65, "magnetic_order": "ferromagnetic"}, "notes_on_the_results": {"notes": ["No conductivity was calculated, since the Boltzmann equation needs every phonon to be real.", "The imaginary modes weren't calculated again with more k-points, although too few can make one where the bands are steep.", "There are imaginary modes at 4 of the 6 wavevectors that were calculated. The lowest calculated mode is 63i cm⁻¹ at q = (0, 1/2, 1/2). It has 42% of its kinetic energy on F, 37% on Ba and 21% on Sr. F moves furthest. So in r²SCAN the crystal would distort at 0 K, but that functional can invent such a mode in a magnetic metal. In our test it gave a stable ferromagnet (hcp Co) a mode of about 250i cm⁻¹ in two codes, where PBEsol has a real one at 266 cm⁻¹.", "The remaining notes are on the crystal's structure and ground state.", "A distortion to a lower symmetry strains the crystal by up to 2.2% and shifts atoms by up to 0.06 Å, which is averaged out in the structure that is given.", "The ground state's Fermi level lies about 0.1 eV below a gap of about 0.8 eV, with 1 hole between them for every 11 atoms. The crystal's carriers and moments are those of holes in its anions' p bands. A functional without exact exchange spreads such holes too far, and so can a hybrid on the same symmetric structure. A real crystal would probably trap them, on single anions or in bonds between two, and not be a magnetic metal."]}, "run_times": {"this_property": ["Our DFT code, r²SCAN single point, 90 runs (spin-polarised): from 16 s (11 atoms, 384 k-points) to 97 s (22 atoms, 192 k-points) on 16 vCPUs, summing to 86 min.", "phonopy, phonon spectrum and thermal properties from given force constants (11 atoms): 2 s on 4 vCPUs (AMD EPYC).", "phonopy, phonon density of states from given force constants (11 atoms): 2 s on 4 vCPUs (AMD EPYC).", "Together these used 23 vCPU-hours."]}}